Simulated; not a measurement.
{"formula": "SiC", "space_group": "P6_3mc", "property": "point defect", "of": {"defect": "interstitial C"}, "method": {"name": "r²SCAN supercell at one k-point, searched from several starting structures in PBEsol, corrected for its size, and set against HSE06's band edges, with the energies of the states that are stable or nearly so from a larger supercell of 304 atoms", "program": "VASP 6.6.1, with our DFT code for the band edges and the permittivity, and pydefect 0.10.1 for the correction", "known_error": "This sort of defect wasn't checked systematically, but donors' levels deeper than 0.1 eV were 0.4 eV from measured ones on average, and anion vacancies' 0.6 eV; formation energies were 0.5 eV off for Schottky and Frenkel pairs, nearly all in halides, and a like calculation of neutral oxygen vacancies was 0.8 eV off; those tests had no larger supercell."}, "notes": ["Charges from +4 to −2 were calculated, in a supercell of 144 atoms whose images lie 9.2 Å apart. There, at one mean-value k-point, away from Γ, VASP relaxed 79 defect structures with PBEsol, and then, with r²SCAN, the best at each charge that the defect held. A relaxation stops, often at its first step in the second functional, once it is predicted to gain under 4 meV more in the first or 8 meV in the second, and that gain is counted. One that runs out of steps may have up to 50 meV left. The size correction (after Kumagai and Oba) uses a static permittivity of 9.8 to 10.1 by axis.", "Each charge's spin was chosen in PBEsol, at a k-point that splits degenerate levels, so a higher one may be the true one. Only its likeliest places were calculated, so a lower one may have been missed. Only the nearest neighbours are listed, so longer bonds may be left out. HSE06 often makes so wide a gap too narrow, by a few tenths of an eV or, in the widest, by over 2 eV, so levels may lie further from one edge or both than is given, and one just inside the true gap may be missed. The edges' error also passes into the formation energies of charged states, and of those with a shallow or localised carrier.", "The remaining notes are on the crystal's structure and ground state.", "The gap in r²SCAN is typically 20 to 30% too narrow, by our tests."], "caution": "Some of these results are doubtful; see the notes after them.", "values": {"host_band_gap_eV": 2.66, "stable_charges": null, "transition_levels": [{"charges": "+2/+1", "above_valence_band_eV": 1.07, "below_conduction_band_eV": 1.59}, {"charges": "+1/0", "above_valence_band_eV": null, "below_conduction_band_eV": null}, {"charges": "0/-1", "above_valence_band_eV": null, "below_conduction_band_eV": null}], "formation_energy_with_fermi_level_at_valence_band_top_eV": {"+2": 3.64, "+1": 4.71, "0": null, "-1": 9.09, "-2": 12.17}, "formation_energy_with_fermi_level_in_mid_gap_eV": null, "growth_for_these_energies": {"favours_the_defect": "most", "chemical_potentials_from_elements_at_0_K_eV": {"C": 0.0}, "in_equilibrium_with": ["elemental C"]}, "opposite_growth": {"chemical_potentials_from_elements_at_0_K_eV": {"C": -0.6}, "in_equilibrium_with": ["elemental Si"], "adds_to_formation_energy_eV": 0.6}, "unpaired_electrons": {"+2": 0, "+1": 1, "0": null, "-1": 1}, "capture_of_a_carrier": {"charge_before": 2, "captures": "electron", "zero_phonon_line_eV": 1.59, "relaxation_energy_eV": 0.54, "mean_phonon_energy_meV": null, "huang_rhys_factor": null, "classical_barrier_to_nonradiative_capture_eV": null, "emission_peak_if_radiative_eV": 1.05, "emission_width_at_300_K_eV": 0.54}}, "structure": {"cell": {"a": 3.079, "c": 20.137}, "sites": [["Si", "2a", 0, 0, 0], ["Si", "2b", "1/3", "2/3", 0.1249], ["Si", "2b", "1/3", "2/3", 0.3751], ["Si", "2b", "1/3", "2/3", 0.75], ["C", "2a", 0, 0, 0.0938], ["C", "2b", "1/3", "2/3", 0.2186], ["C", "2b", "1/3", "2/3", 0.4688], ["C", "2b", "1/3", "2/3", 0.844]], "relaxed_in": "r²SCAN", "starting_structure": "a measured one from the Crystallography Open Database"}, "ground_state": {"method": "r²SCAN", "program": "our DFT code", "energy_above_hull_meV_per_atom": 0, "magnetic_order": "none"}, "notes_on_the_results": {"notes": ["Aligned by the mean electrostatic potential, HSE06's valence-band top lies 0.49 eV below r²SCAN's, and its conduction-band bottom 0.02 eV above r²SCAN's, whose gap is 2.14 eV with the supercell's settings. Unless it is said below, a deep level stays put while those edges move, so its depth changes by that edge's shift.", "With r²SCAN, VASP also relaxed the states that are stable or nearly so in a larger supercell, of 304 atoms whose images lie 13.4 Å apart, and corrected them likewise. That changed their energies by −0.17 eV at +2, −0.03 eV at +1, −0.05 eV at 0 and 0.00 eV at −1. The results include those changes, while the structures, the relaxation that follows a capture and any other state's energy are the first cell's. Counting from the valence-band top, the first cell alone gave (+2/+1) at 0.92 eV; (+1/0) at 2.07 eV; (0/−1) at 2.29 eV. Not all of that is settled. A still larger cell might move (+2/+1) by up to as much again, either way.", "At a charge of +2, it has 1 C at 1.28 Å. At a charge of +1, with one unpaired electron and 49% of the atoms' spin on one C, it has 1 C at 1.32 Å. At a charge of 0, it has 1 C at 1.35 Å. At a charge of −1, with one unpaired electron and 56% of the atoms' spin on one C, it has 1 C at 1.42 Å.", "At a charge of −2 it or the atoms near it can rearrange, but the best such structure that was found misses being stable by 0.43 eV where it comes nearest: it has 1 C at 1.46 Å and 1 Si at 1.69 Å.", "At a charge of +2 the defect can capture an electron from the conduction-band bottom, which frees 1.59 eV. The atoms then rearrange, by 21.7 amu^½ Å in mass-weighted distance, and give 0.54 eV to phonons, so the emission peaks at 1.05 eV. Of that relaxation, 0.05 eV is the correction for the cell's size, mostly for the ions' polarisation beyond it. The motion and its forces are only those within the cell. An atom moves by 1.5 Å or more, so that distance is too long if a like site lies nearer. By the forces that set off that motion, the phonons' mean energy is 93 meV, and so the Huang–Rhys factor is 5.9. That makes the band 0.53 eV wide at half its height in the cold, and 0.54 eV at 300 K. The two states' parabolas cross 0.51 eV up, which is the classical barrier to capture without light. Any error in HSE06's gap passes into these energies. One pair of parabolas doesn't describe so long a move, so the phonons' energy, the Huang–Rhys factor and the barrier can't be trusted. In our tests in GaN, this method's emission peaks were 0.15 to 0.9 eV too low.", "At a charge of 0 the search has probably missed a triplet, which lay about 0.4 eV lower in other runs of ours on this defect in SiC, so its spin, energy and levels aren't settled. That charge may be the lowest in mid-gap, so the energy there isn't settled.", "These numbers aren't settled, and are only for information. The charges that came out stable are +2, +1, 0 and −1. With the Fermi level at the valence-band top, the formation energy came out at 6.76 eV at a charge of 0. Counted from the valence-band top, the runs put the level (+1/0) at 2.05 eV and the level (0/−1) at 2.33 eV. In mid-gap the formation energy came out at 6.04 eV.", "With the Fermi level at the valence-band top, the formation energy is 4.82 eV at a charge of +4 and 5.08 eV at +3. By these runs those charges are never stable, and in a larger cell the defect may not keep them.", "The remaining notes are on the crystal's structure and ground state.", "One structure of this formula that might lie lower, SiC (a second form in space group R3m, with 98 atoms in its primitive cell), went uncalculated, so the energy above the hull may be too low."]}, "run_times": {"this_property": ["Our DFT code, r²SCAN single point (16 atoms, 128 k-points): 8 s on 4 vCPUs (AMD EPYC).", "Our DFT code, HSE06 single point (16 atoms, 128 k-points): 29 s on 16 vCPUs (AMD EPYC).", "Our DFT code, r²SCAN single point with band energies (16 atoms, 200 k-points, bands at 4 k-points): 8 s on 4 vCPUs (AMD EPYC).", "Our DFT code, r²SCAN DFPT Γ-point phonons, permittivity and Born charges with their ground state (16 atoms, 128 k-points, further k-points of its own for the field's response): 30 s on 16 vCPUs (AMD EPYC).", "pydefect, finite-size charge corrections, 73 runs: 2 to 4 s each on 4 vCPUs, summing to 3.0 min.", "Its runs, timed or not, include those on the perfect crystal, and any on an element, but not those behind its hull of competing phases."]}}